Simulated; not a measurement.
{"formula": "ErAgPb", "space_group": "P-62m", "property": "optical response and colour of a metal", "method": {"name": "r²SCAN", "program": "our DFT code", "known_error": "In our tests on 21 metals, its reflectance near 633 nm missed the measured one by 4 percentage points in the median, but by 19 to 28 in copper, TiN and AuAl₂, and in an earlier test by 38 in VN."}, "notes": ["The spectrum is that of independent particles, without local fields or spin–orbit coupling. The free electrons' damping isn't calculated, but taken as 0.1 eV. The transitions between bands are smeared by 0.1 eV, and their lifetimes, which would smooth peaks and dips, are left out.", "A reflectance is a flat surface's at normal incidence, and the colour is that of its mirror reflection in daylight. They and ε are means over polarisations. The film is free-standing and has that mean ε, and the sunlight is AM1.5G. The sphere is far smaller than the wavelength, and a value for a range is a mean over photon energy. The dip is the lowest clear local minimum from 390 to 750 nm, and its place is only rough.", "r²SCAN puts the filled d bands of Ag too high, so any transitions from them begin too low, in a true metal by some tenths of an eV. The 4f electrons of Er are held in the core, so every transition from or to them is missing.", "The remaining notes are on the crystal's structure and ground state.", "A real form can lie above another if it is made at high pressure or temperature. DFT can also misrank two forms, as r²SCAN puts rutile above anatase, and hcp Co above bcc.", "Er is calculated as trivalent, with its 4f electrons held in the core, so their moment and levels are left out. Its PAW file is pslibrary's, regenerated with an added f projector that was set by agreement with VASP.", "The ground state's values with spin–orbit coupling are our DFT code's without it, plus the changes that VASP finds in r²SCAN, since our DFT code can't add it with our PAW files that hold 4f electrons in the core."], "caution": "Some of these results are doubtful; see the notes after them.", "structure": {"cell": {"a": 7.456, "c": 4.486}, "sites": [["Er", "3f", 0.4267, 0, 0], ["Ag", "3g", 0.7527, 0, 0.5], ["Pb", "1a", 0, 0, 0], ["Pb", "2d", "1/3", "2/3", 0.5]], "relaxed_in": "r²SCAN", "starting_structure": "a calculated one from the Materials Project"}, "values": {"unscreened_plasma_energy_of_free_electrons_eV": null, "polarisation_of_plasmon_and_onset": "none, as they are those of the mean ε", "lowest_plasmon_eV": null, "interband_onset_eV": null, "reflectance_percent": {"450 nm": 55, "550 nm": 53, "633 nm": 49, "650 nm": 49}, "permittivity_at_633_nm": {"ε1": 10, "ε2": 21}, "dip_in_reflectance": {"wavelength_nm": 660, "reflectance_percent": 49}, "interband_ε2": {"0.5 eV": 22, "0.75 eV": 18, "1 eV": 22, "1.25 eV": 26, "1.5 eV": 26, "2 eV": 21, "3 eV": 19, "5 eV": 7.2}, "colour_CIELAB": {"L*": 77, "a*": -1, "b*": -3, "C*": 3}, "sunlight_absorbed_by_an_opaque_piece_percent": 48, "daylight_through_a_10_nm_film_percent": 19, "width_of_hyperbolic_range_eV": 0.0, "absorption_of_a_small_sphere_in_water_um2_per_um3": {"400 to 700 nm": 11, "700 to 1350 nm": 3.7}, "mean_interband_ε2_from_800_to_2500_nm": 23}, "ground_state": {"method": "r²SCAN", "program": "our DFT code", "energy_above_hull_meV_per_atom": 23, "magnetic_order_without_4f_moments": "none"}, "notes_on_the_results": {"notes": ["In this method it is a semimetal, whose few free carriers depend on how the Fermi level is smeared. Their plasma energy comes out about 1.5 eV (1.2 across c and 1.9 along c), which is too rough to count as a value, and the plasmon gets none either.", "Up to 8 eV, the mean ε₂ of the transitions between bands has local peaks of 26 at 1.3 eV and 24 at 2.3 eV. It is already over 1 at 0.3 eV, the lowest energy that is looked at, so no onset is given.", "At 633 nm, depending on the polarisation, it reflects 51% across c and 47% along c, a contrast of 4 points.", "The absorption of a small sphere of it in water has no strong, clear peak between 0.5 and 5 eV, but rises to 74 μm² per μm³ by 5 eV. The sphere's plasmon needs ε₁ near −3.5 and a small ε₂.", "From 2.74 eV to 3.29 eV, ε₁ is negative for one polarisation and positive for another. But to count as hyperbolic it has to be larger in size than ε₂ in both, and no such range is 0.05 eV wide. Within that stretch it comes nearest at 2.96 eV, where ε is −5.2 + 20i across c and 4.1 + 17i along c.", "The remaining notes are on the crystal's structure and ground state.", "The crystal lies 23 meV per atom above another structure of this formula, one built by analogy with a form of HoAgPb, in space group P6_3mc."]}, "run_times": {"this_property": ["Our DFT code, r²SCAN single point with independent-particle optics (9 atoms, 360 k-points, 76 empty bands): 52 min on 4 vCPUs (AMD EPYC)."]}}